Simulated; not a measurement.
{"formula": "C2H4N4", "space_group": "Cc", "property": "Bader charges", "method": {"name": "r²SCAN+rVV10, with Bader's analysis of the density", "program": "our DFT code", "known_error": "In our tests on over 100 crystals, our DFT code's and VASP's mean charges of an element differed by 0.01 e in the median, and by about 0.3 e at most, in perchlorates, where our DFT code's match a calculation with all the electrons."}, "notes": ["Sites are numbered by element in the order of the structure's list, and are given only where an element's atoms differ by 0.05 e or more.", "A Bader charge is not an oxidation state: in a salt it's usually smaller, and in an alloy it also counts how the atoms share the space.", "Our own script averages the atoms' charges, and gives any maximum of the density on a bond between two like atoms of a non-metal or metalloid to those atoms.", "The remaining notes are on the crystal's structure and ground state.", "In a crystal of molecules, the gap in r²SCAN+rVV10 was typically 35 to 45% narrower than by G₀W₀ in our tests."], "caution": "The crystal's structure or ground state is in some doubt; see the notes after the results.", "structure": {"cell": {"a": 4.513, "b": 12.582, "c": 7.067, "beta": 111.67}, "sites": [["C", "4a", 0, 0.0823, 0], ["C", "4a", 0.0581, 0.1956, 0.9722], ["H", "4a", 0.2052, 0.0347, 1.0062], ["H", "4a", -0.0489, 0.0709, 0.1384], ["H", "4a", 0.2941, 0.4459, 0.3712], ["H", "4a", 0.3551, 0.2206, 0.6647], ["N", "4a", 0.0538, 0.3689, -0.0047], ["N", "4a", 0.194, 0.3431, 0.8728], ["N", "4a", 0.201, 0.2362, 0.8548], ["N", "4a", 0.4669, 0.2222, 0.5583]], "relaxed_in": "r²SCAN+rVV10", "starting_structure": "a measured one from the Crystallography Open Database"}, "values": {"mean_charges_e": {"C": 0.53, "H": 0.2, "N": -0.47}, "charges_of_unlike_sites_e": {"C1": 0.0, "C2": 1.06, "H1": 0.09, "H2": 0.08, "H3": 0.08, "H4": 0.56, "N1": -0.09, "N2": -0.11, "N3": -0.79, "N4": -0.89}, "mean_basin_volumes_Å3": {"C": 8.5, "H": 5.4, "N": 13.3}}, "ground_state": {"method": "r²SCAN+rVV10", "program": "our DFT code", "energy_above_hull_meV_per_atom": 259, "magnetic_order": "none"}, "notes_on_the_results": {"notes": ["The remaining notes are on the crystal's structure and ground state.", "Its volume ends 10% smaller than in the measured structure from which it began. The calculation leaves out thermal and zero-point expansion.", "The crystal lies 259 meV per atom above another structure of this formula, a measured one (COD 4516261) in space group P2_1/c, made of separate C₃H₆N₆ molecules."]}, "run_times": {"this_property": ["Our DFT code, r²SCAN+rVV10 single point with Bader charges (20 atoms, 192 k-points): 14 s on 16 vCPUs (AMD EPYC)."]}}